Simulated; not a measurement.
{"material": "AlN with Mg on 25% of the cation sites and Zr on 25% of the cation sites, with the dopants confined to every second basal plane, stress-free", "series": ["AlN with 12 Mg on cation sites and 12 Zr on cation sites, in a cell of 48 formula units, stress-free: the dopants' arrangement changes", "AlN with n Mg on cation sites and n Zr on cation sites, in a cell of 48 formula units, with the dopants confined to every second basal plane, stress-free: the number n changes"], "method": "Plane-wave PAW DFT in our DFT code, with static nuclei, in a neutral periodic cell of 48 formula units, Al24Mg12Zr12N48. Structures were searched with the learned potential PET-MAD, which also proposed the steps, and relaxed on r²SCAN+rVV10's forces at the k-point (¼, ¼, ¼). Values in r²SCAN, PBEsol and LDA are each relaxed again in that functional, on its own lattice, and HSE06's are single points on the r²SCAN+rVV10 structures. Energies, gaps and charges are taken on four k-points that include Γ, after a search for lower electronic states, which also tries spin in the main method, and in the others if the gap is narrow. A gap is between the last filled and the first empty level there, a defect's included. The smooth cutoff is centred at 570 eV, or 510 eV in HSE06. The cell's size and c/a are free, and it keeps its hexagonal or cubic shape. Coordinations are Hoppe's effective ones, with their weighted bond lengths. The layered structure is the wurtzite's own cell, relaxed with each column's mean buckling held at zero, so it needn't be a minimum. Rock salt and zinc blende have a quasi-random arrangement of their own. Two cells' levels are lined up by the mean electrostatic potential at their N atoms. There is no vibrational, surface or interface energy.", "known_errors": ["The checks against measurements give mean differences, for r²SCAN+rVV10 unless another method is named. Our marks were set beforehand. A value's is in brackets, and changes between compositions or stresses have to be within 50% of their size, with 80% going the right way.", "The lattice constant a, against AlScN and GaScN films: 0.8% off on 13 values (mark 1%); the changes are 31% off; 9 of 9 go the right way. This met our marks.", "The ratio c/a, against AlScN, AlBN, GaScN and ZnMgO films: 0.9% off on 20 values (mark 1.5%); the changes are 33% off; 12 of 12 go the right way. This met our marks.", "The HSE06 gap, against AlScN, AlBN, AlYN and ZnMgO films: 12% off on 13 values (mark 10%); the changes are 39% off; 7 of 8 go the right way. This missed our marks.", "The dopant's share past which rock salt is lower than wurtzite, against where it first appears in films: 33% off on 4 values (mark 25%). This missed our marks. It's 49% against 35 to 40% in AlScN, 37% against 58% in ZnMgO, and 19% against 30% in AlCrN.", "Other dopants weren't checked, nor the effects of vacancies or strain.", "VASP's r²SCAN+rVV10 differs by 1% on 7 energies (of 339 meV per formula unit on average).", "In undoped crystals, on 33 energies (of 350 meV per formula unit on average), the differences from the RPA are 3% for r²SCAN+rVV10, 5% for r²SCAN, 9% for PBEsol, 6% for LDA and 4% for HSE06.", "A doped cell's stress-free phases are searched twice, the second time harder. So a lower form may remain.", "Another quasi-random arrangement of the dopants changed 36 energies between phases by 5% on average, and 27 meV per formula unit at most."], "energy_over_the_wurtzite_phase_meV_per_formula_unit": {"layered hexagonal (held flat)": {"r²SCAN+rVV10": 68.0, "r²SCAN": 77.6, "PBEsol": 42.6, "LDA": 36.4, "HSE06": 57.3, "methods_agree_on_the_sign": "yes"}, "rock salt": {"r²SCAN+rVV10": -84.6, "r²SCAN": -39.9, "PBEsol": -138.3, "LDA": -161.5, "HSE06": -79.6, "methods_agree_on_the_sign": "yes"}, "zinc blende": {"r²SCAN+rVV10": -30.8, "r²SCAN": -31.5, "PBEsol": -24.4, "LDA": -23.5, "HSE06": -26.1, "methods_agree_on_the_sign": "yes"}}, "lowest_of_these": {"r²SCAN+rVV10": "rock salt", "r²SCAN": "rock salt", "PBEsol": "rock salt", "LDA": "rock salt", "HSE06": "rock salt"}, "changes": {"from": "AlN with Mg on 25% of the cation sites and Zr on 25% of the cation sites, stress-free", "the wurtzite phase's own energy, in meV per formula unit": {"r²SCAN+rVV10": 132.4, "r²SCAN": 131.1, "PBEsol": 120.9, "LDA": 125.2, "HSE06": 133.3, "methods_agree_on_the_sign": "yes"}, "the layered hexagonal (held flat) phase's energy over the wurtzite phase's, in meV per formula unit": {"r²SCAN+rVV10": 25.0, "r²SCAN": 25.7, "PBEsol": 28.1, "LDA": 28.2, "HSE06": 17.5, "methods_agree_on_the_sign": "yes"}, "the rock salt phase's energy over the wurtzite phase's, in meV per formula unit": {"r²SCAN+rVV10": -132.4, "r²SCAN": -131.0, "PBEsol": -120.8, "LDA": -125.2, "HSE06": -133.3, "methods_agree_on_the_sign": "yes"}, "the zinc blende phase's energy over the wurtzite phase's, in meV per formula unit": {"r²SCAN+rVV10": -132.4, "r²SCAN": -131.1, "PBEsol": -120.8, "LDA": -125.2, "HSE06": -133.3, "methods_agree_on_the_sign": "yes"}, "the wurtzite phase's gap, in eV": {"r²SCAN+rVV10": -0.66, "r²SCAN": -0.67, "PBEsol": -0.56, "LDA": -0.49, "HSE06": -0.69, "methods_agree_on_the_sign": "yes"}, "the wurtzite phase's last filled and first empty levels, in eV": {"HSE06": [0.34, -0.35]}}, "phases": {"wurtzite": {"search": "PET-MAD relaxed 51 starts, of which 51 kept this phase, and r²SCAN+rVV10 refined 2.", "r²SCAN+rVV10": {"a_A": 3.302, "c_A": 5.161, "c_over_a": 1.563, "mean_u": 0.3884, "least_and_most_buckling_of_a_column_A": [0.43, 0.73], "volume_per_cation_site_A3": 24.36, "by_element": {"Mg": {"coordination": 3.8, "bond_A": 2.028, "bader_charge_e": 1.69}, "Al": {"coordination": 3.8, "bond_A": 1.936, "bader_charge_e": 2.48}, "Zr": {"coordination": 3.9, "bond_A": 2.04, "bader_charge_e": 2.26}, "N": {"coordination": 3.8, "bond_A": 1.982, "bader_charge_e": -2.23}}}, "r²SCAN": {"a_A": 3.305, "c_A": 5.178}, "PBEsol": {"a_A": 3.307, "c_A": 5.149}, "LDA": {"a_A": 3.283, "c_A": 5.096}, "gap_eV": {"r²SCAN+rVV10": 1.47, "r²SCAN": 1.48, "PBEsol": 1.21, "LDA": 1.2, "HSE06": 2.18}}, "layered hexagonal (held flat)": {"r²SCAN+rVV10": {"a_A": 3.497, "c_A": 4.387, "c_over_a": 1.255, "mean_u": 0.5, "least_and_most_buckling_of_a_column_A": [0.0, 0.0], "volume_per_cation_site_A3": 23.23, "by_element": {"Mg": {"coordination": 4.7, "bond_A": 2.057, "bader_charge_e": 1.71}, "Al": {"coordination": 4.3, "bond_A": 2.026, "bader_charge_e": 2.48}, "Zr": {"coordination": 4.7, "bond_A": 2.075, "bader_charge_e": 2.34}, "N": {"coordination": 4.5, "bond_A": 2.052, "bader_charge_e": -2.25}}}, "r²SCAN": {"a_A": 3.503, "c_A": 4.395}, "PBEsol": {"a_A": 3.503, "c_A": 4.375}, "LDA": {"a_A": 3.476, "c_A": 4.337}, "gap_eV": {"r²SCAN+rVV10": 1.98, "r²SCAN": 2.02, "PBEsol": 1.54, "LDA": 1.5, "HSE06": 2.73}, "last_filled_and_first_empty_levels'_shifts_from_the_wurtzite_phase_eV": {"HSE06": [-0.2, 0.35]}}, "rock salt": {"search": "PET-MAD relaxed 51 starts, of which 51 kept this phase, and r²SCAN+rVV10 refined 2.", "r²SCAN+rVV10": {"a_A": 4.292, "volume_per_cation_site_A3": 19.76, "by_element": {"Al": {"coordination": 5.6, "bond_A": 2.076, "bader_charge_e": 2.52}, "Zr": {"coordination": 5.8, "bond_A": 2.172, "bader_charge_e": 2.35}, "Mg": {"coordination": 5.8, "bond_A": 2.189, "bader_charge_e": 1.71}, "N": {"coordination": 5.7, "bond_A": 2.125, "bader_charge_e": -2.27}}}, "r²SCAN": {"a_A": 4.299}, "PBEsol": {"a_A": 4.291}, "LDA": {"a_A": 4.256}, "gap_eV": {"r²SCAN+rVV10": 1.71, "r²SCAN": 1.75, "PBEsol": 1.28, "LDA": 1.25, "HSE06": 2.38}, "last_filled_and_first_empty_levels'_shifts_from_the_wurtzite_phase_eV": {"HSE06": [-0.41, -0.21]}}, "zinc blende": {"search": "PET-MAD relaxed 51 starts, of which 51 kept this phase, and r²SCAN+rVV10 refined 2.", "r²SCAN+rVV10": {"a_A": 4.602, "volume_per_cation_site_A3": 24.36, "by_element": {"Al": {"coordination": 3.9, "bond_A": 1.911, "bader_charge_e": 2.48}, "Zr": {"coordination": 3.9, "bond_A": 2.062, "bader_charge_e": 2.25}, "Mg": {"coordination": 3.9, "bond_A": 2.081, "bader_charge_e": 1.69}, "N": {"coordination": 3.8, "bond_A": 1.977, "bader_charge_e": -2.22}}}, "r²SCAN": {"a_A": 4.609}, "PBEsol": {"a_A": 4.605}, "LDA": {"a_A": 4.568}, "gap_eV": {"r²SCAN+rVV10": 1.85, "r²SCAN": 1.88, "PBEsol": 1.52, "LDA": 1.5, "HSE06": 2.48}, "last_filled_and_first_empty_levels'_shifts_from_the_wurtzite_phase_eV": {"HSE06": [-0.54, -0.24]}}}, "r²SCAN+rVV10_structure_of_the_wurtzite_phase": {"cell_A": [[9.905, 0.0, 0.0], [0.0, 11.438, 0.0], [0.0, 0.0, 10.322]], "fractional_positions": {"Mg": "0.9891 0.0024 0.0005; 0.1628 0.2559 0.9979; 0.0021 0.4949 0.0016; 0.5023 0.2510 0.0009; 0.3374 0.9976 0.5092; 0.3327 0.4934 0.0028; 0.6767 0.0057 0.9970; 0.8355 0.2447 0.9966; 0.6671 0.9952 0.5009; 0.8361 0.7540 0.9995; 0.6666 0.5036 0.5086; 0.8279 0.7520 0.4997", "Al": "0.9988 0.1665 0.2356; 0.1658 0.4166 0.2410; 0.9992 0.1647 0.7660; 0.1653 0.4178 0.7649; 0.9924 0.6672 0.2477; 0.1660 0.9206 0.2488; 0.9896 0.6655 0.7573; 0.1642 0.9237 0.7549; 0.3320 0.1685 0.2465; 0.5020 0.4146 0.2484; 0.3337 0.1708 0.7569; 0.5036 0.4150 0.7572; 0.3345 0.6657 0.2463; 0.5042 0.9237 0.2540; 0.3373 0.6648 0.7571; 0.5047 0.9251 0.7530; 0.6671 0.1625 0.2393; 0.8324 0.4139 0.2468; 0.6676 0.1612 0.7653; 0.8335 0.4133 0.7567; 0.6736 0.6650 0.2549; 0.8286 0.9145 0.2470; 0.6757 0.6649 0.7513; 0.8278 0.9136 0.7621", "Zr": "0.9933 0.9955 0.4891; 0.1663 0.2461 0.4942; 0.1604 0.7469 0.9943; 0.9926 0.5038 0.4914; 0.1652 0.7534 0.5025; 0.3314 0.0087 0.9903; 0.5018 0.2429 0.4908; 0.5077 0.7535 0.9972; 0.3395 0.4998 0.4923; 0.5084 0.7556 0.4994; 0.8271 0.2489 0.4928; 0.6705 0.4946 0.9917", "N": "0.0007 0.9991 0.2125; 0.1667 0.2513 0.2128; 0.9970 0.1674 0.4284; 0.1664 0.4177 0.4349; 0.0010 0.9997 0.6941; 0.1678 0.2525 0.6958; 0.0043 0.1654 0.9395; 0.1682 0.4209 0.9381; 0.9987 0.5004 0.2154; 0.1666 0.7496 0.2043; 0.9999 0.6723 0.4334; 0.1716 0.9161 0.4337; 0.9996 0.5002 0.6942; 0.1685 0.7502 0.7070; 0.9988 0.6627 0.9350; 0.1623 0.9163 0.9350; 0.3325 0.0015 0.1990; 0.4984 0.2498 0.2132; 0.3304 0.1602 0.4330; 0.5055 0.4146 0.4352; 0.3324 0.0027 0.7122; 0.4981 0.2515 0.6941; 0.3329 0.1729 0.9346; 0.4997 0.4177 0.9347; 0.3348 0.5007 0.2154; 0.5001 0.7501 0.2048; 0.3341 0.6706 0.4329; 0.4983 0.9178 0.4343; 0.3359 0.5030 0.6952; 0.5015 0.7512 0.7066; 0.3378 0.6662 0.9378; 0.5012 0.9197 0.9343; 0.6655 0.9987 0.2021; 0.8326 0.2501 0.2102; 0.6671 0.1599 0.4284; 0.8262 0.4179 0.4332; 0.6664 0.0006 0.7011; 0.8349 0.2491 0.6954; 0.6645 0.1704 0.9388; 0.8372 0.4143 0.9337; 0.6667 0.4985 0.2012; 0.8321 0.7476 0.2038; 0.6653 0.6646 0.4348; 0.8310 0.9146 0.4311; 0.6684 0.4985 0.7094; 0.8337 0.7479 0.6997; 0.6698 0.6668 0.9322; 0.8330 0.9139 0.9363"}}, "run_times": ["one phase's search with PET-MAD, and its r²SCAN+rVV10 relaxations in our DFT code, 2 runs (96 atoms): 90 to 178 s each on 8 vCPUs (AMD EPYC, Intel Xeon).", "one phase's search with PET-MAD, and its r²SCAN+rVV10 relaxations in our DFT code, 4 runs (96 atoms): 156 to 380 s each on 4 vCPUs (AMD EPYC).", "one route's r²SCAN+rVV10 relaxations and elastic bands in our DFT code, with starts and steps from PET-MAD (96 atoms): 667 s on 8 vCPUs (AMD EPYC 9755).", "r²SCAN+rVV10 single points in our DFT code, with a search for lower electronic states and Bader charges (96 atoms): 700 s on 8 vCPUs (AMD EPYC 9755).", "the phases, bands and saddle relaxed again in r²SCAN, in our DFT code, with steps from PET-MAD (96 atoms): 481 s on 8 vCPUs (AMD EPYC 9755).", "r²SCAN single points in our DFT code, with a search for lower electronic states (96 atoms): 354 s on 8 vCPUs (AMD EPYC 9755).", "the phases, bands and saddle relaxed again in PBEsol, in our DFT code, with steps from PET-MAD (96 atoms): 448 s on 8 vCPUs (AMD EPYC 9755).", "PBEsol single points in our DFT code, with a search for lower electronic states (96 atoms): 113 s on 8 vCPUs (AMD EPYC 9755).", "the phases, bands and saddle relaxed again in LDA, in our DFT code, with steps from PET-MAD (96 atoms): 564 s on 8 vCPUs (AMD EPYC 9755).", "LDA single points in our DFT code, with a search for lower electronic states (96 atoms): 97 s on 8 vCPUs (AMD EPYC 9755).", "HSE06 single points in our DFT code, with a search for lower electronic states (96 atoms): 54 s on one H100."]}